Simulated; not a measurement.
{"formula": "YCuO2", "space_group": "P6_3/mmc", "property": "phonon-limited carrier mobility", "of": {"carriers": "holes"}, "method": {"name": "An attempt at the iterated Boltzmann equation with all phonons and electron–phonon matrix elements in PBEsol at the structure given, dipoles and quadrupoles included, on bands that our own script fitted to HSE06's, with spin–orbit coupling in the bands but not in the permittivities", "program": "ABINIT 10.8.3, and our DFT code for HSE06's bands"}, "notes": ["The remaining notes are on the crystal's structure and ground state.", "r²SCAN binds monovalent Cu in oxides too weakly against divalent Cu and the metal, by about 0.1 eV for each Cu atom in our test against measurement. So it makes Cu₂O unstable against CuO and Cu, though the real one is stable.", "r²SCAN puts Cu's and Ag's filled d levels too high, so such a compound's gap is typically 0.8 to 1.5 eV too narrow, and can close."], "caution": "Some of these results are doubtful; see the notes after them.", "values": {"drift_mobility_300K_cm2_per_V_s": null}, "structure": {"cell": {"a": 3.533, "c": 11.329}, "sites": [["Y", "2a", 0, 0, 0], ["Cu", "2c", "1/3", "2/3", 0.25], ["O", "4f", "1/3", "2/3", 0.0904]], "relaxed_in": "r²SCAN", "starting_structure": "a calculated one from the Materials Project"}, "ground_state": {"method": "r²SCAN", "program": "our DFT code", "energy_above_hull_meV_per_atom": 20, "magnetic_order": "none"}, "notes_on_the_results": {"notes": ["No value is given, since our fit of PBEsol's bands to HSE06's misses some of HSE06's levels near the edge by too much. The valleys that are named are PBEsol's, so their places and number may be wrong, above all if it inverts the bands.", "The run's numbers follow all the same, and may be far off. Its mobility at 300 K came out at 5.1 cm²/(V s) as a mean over directions, with 7 in the basal plane and 1.2 along c.", "The holes lie in two valleys at K. The band's next maximum is 0.10 eV further from the gap, in three valleys at M. HSE06 can misplace one valley against another by 0.1 eV, which could change the mobility severalfold. The band nearest the gap holds 56% of the holes, and the next bands hold the rest.", "Averaged over the holes at 300 K, their conductivity mass is 2.80 mₑ as a mean over directions and their density-of-states mass, for all the valleys together, 7.97 mₑ. The mobility and that conductivity mass imply that they lose their momentum every 8.1 fs.", "With PBEsol's gap widened by 1.41 eV, and without spin–orbit coupling, the electronic permittivity is 4.3 and the static one 10.7 as a mean over directions. The difference between their inverses, 0.14, and the polar phonons' energy set how strongly those of long wavelength scatter. The highest phonon has 89 meV. At shorter wavelengths the scattering keeps more of PBEsol's own screening.", "With a third as many wavevectors for the carriers, the mobility changes by under 2%.", "The holes are so heavy that they may be trapped as polarons and hop. Their mobility would then be far lower than this."], "on_the_method": {"known_error": "It leaves out defects, dopants, polarons and two-phonon scattering, and our tests, in which ten mobilities came out 0.7 to 3.2 times those measured, had no run that failed a check, as this one did."}}, "run_times": {"this_property": ["ABINIT, PBEsol search for band valleys with its ground state (8 atoms, bands with spin–orbit coupling): 36 min on 32 vCPUs (AMD EPYC).", "ABINIT, PBEsol DFPT electron–phonon coupling with its ground state and iterative Boltzmann mobilities (8 atoms, 50-point q-mesh, k-meshes up to 36×36×6 near the band edge, bands with spin–orbit coupling): 5.1 h on 60 vCPUs (AMD EPYC)."]}}